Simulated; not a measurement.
{"formula": "BaPt2Ge2", "space_group": "C2/m", "property": "electric field gradients and quadrupole couplings", "method": {"name": "r²SCAN", "program": "dft", "known_error": "These runs use's own PAW data, which differ from the ground state's."}, "notes": ["The gradients are for atoms at rest. Vzz is the tensor's principal value of largest size. A coupling is the size of eQVzz/h, for the isotope's tabulated quadrupole moment Q (Stone, IAEA, INDC(NDS)-0833, 2021).", "Spin–orbit coupling is left out, which can move the gradients at and beside Pt. In our tests it moved some heavy elements' by next to nothing, and Bi's in Bi₂Se₃ by over half.", "We haven't compared a gradient at Pt with measurement, so the known error doesn't cover it."], "caution": "Some of these results are doubtful; see the notes after them.", "structure": {"cell": {"a": 5.712, "b": 7.078, "c": 6.228, "beta": 113.08}, "sites": [["Ba", "2a", 0, 0, 0], ["Pt", "4h", 0, 0.2089, 0.5], ["Ge", "4i", 0.3781, 0, 0.6695]], "relaxed_in": "r²SCAN", "starting_structure": "a calculated one from the Alexandria database"}, "values": {"sites": {"Ba": {"Vzz_1e21_V_per_m2": -13.3, "asymmetry": 0.69, "isotope": "137Ba", "quadrupole_coupling_size_MHz": 76.2, "highest_NQR_line_MHz": 41.0}, "Pt": {"Vzz_1e21_V_per_m2": 22.5, "asymmetry": 0.54, "Vzz_axis": "at 63° to its shortest bond (to Ge)"}, "Ge": {"Vzz_1e21_V_per_m2": 9.23, "asymmetry": 0.1, "isotope": "73Ge", "quadrupole_coupling_size_MHz": 43.7, "highest_NQR_line_MHz": 7.28}}}, "ground_state": {"method": "r²SCAN", "program": "dft", "energy_above_hull_meV_per_atom": 24, "magnetic_order": "none"}, "notes_on_the_results": {"notes": ["By Löwdin's projections in the DFT code, Pt's d orbitals hold 9.00 electrons, and dxy + dx²−y² − (dxz + dyz)/2 − dz² is −0.20, with z along the axis of Vzz. These counts move charge from anions to cations, so they compare only between sites with like neighbours, and to about 0.03 electron. A positive imbalance makes Vzz more positive, but uneven p orbitals, which aren't counted, often outweigh it.", "The gradient at Pt is what is left of large parts that cancel.", "At Ba and Ge, a coarser mesh of k-points may change the gradient by up to a quarter, or by 0.04 × 10²¹ V/m² where it is small.", "The remaining notes are on the crystal's structure and ground state.", "The crystal lies 24 meV per atom above another structure of this formula, one from OQMD in space group C2/c."]}, "run_times": {"this_property": ["r²SCAN single point with electric field gradients (5 atoms, 3,456 k-points): 93 s on 4 vCPUs (Intel Xeon).", "r²SCAN single point with electric field gradients on a coarser k-mesh as a check (5 atoms, 1,600 k-points): 88 s on 4 vCPUs (Intel Xeon).", "r²SCAN single point (5 atoms, 768 k-points): 46 s on 4 vCPUs (Intel Xeon).", "Together these used 15 vCPU-minutes."]}}